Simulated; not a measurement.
{"material": "amorphous SiO₂/largely crystalline HfO₂ with an oxide layer of 75% Mo and 25% Ge", "family": "dipole layers between amorphous silica and largely crystalline hafnia", "design": {"dopant": "Ge", "codopant": "Mo", "share": 75}, "added_cations_1e14_per_cm2": {"Ge": 1.81, "Mo": 5.44}, "method": "Learned potentials made this structure. NEP89 quenched the two films, and PET-MAD relaxed them, and then, with every mass set to 25 u, melted the middle of the stack at 5000 K, held it at 3200 K for 4.5 ps, cooled it to 1400 K in 9 ps and then to 100 K, and relaxed it. r²SCAN at 500 eV (PAW, Γ point, dipole correction) then relaxed it for up to 12 steps, towards 0.12 eV/Å. Atoms tagged 0 stayed where the potentials put them, and those tagged 2 moved as one body. The undoped stacks' and crystalline oxides' values were calculated beforehand in the DFT code, with the same PAW files. A threshold shift is the vacuum step of a blank, which is the same stack with a layer of HfO₂, less this stack's.", "check_against_measurements": "This method missed its check: for six elements, differences between mean shifts were 0.32 V off, where 0.25 was allowed and predicting no change gives 0.44. That supports a large change's direction, and not its size. The other quantities are unchecked. No measured shift was compared for Ge. No measured shift was compared for Mo.", "limits": "There is no silicon channel, gate metal or fixed charge, and the layer was put at the interface by hand. The potentials have no explicit long-range electrostatics. PET-MAD's energies favour large dipoles more than r²SCAN's do, so it probably exaggerates differences between layers. The slab's free faces can set its gap. The melt's height is fixed by an assumed volume for each oxide, which the added thickness mostly repeats.", "note": "This is one small glass. Its step scatters from glass to glass by 0.6 to 1.2 V, depending on the layer, so only the mean of many is a prediction. A state's shares are as the DFT code divides it among the atoms, and another division would give other shares.", "zero_of_the_shifts": "The blank only adds HfO₂ to HfO₂, which should shift nothing, yet its vacuum step lies 0.26 ± 0.05 V from that of the stack with no layer, for an unknown cause. So the zero of these shifts is unsure by about that much, and those from the blank were mostly more negative than the measured ones. This layer's mean shift is negative from the blank and positive from the stack with no layer, so the calculation doesn't show which way it moves a threshold.", "threshold_shift_of_all_cells_V": {"mean": -0.179, "standard_error": 0.084, "cells": 123, "mean_from_the_stack_with_no_layer": 0.086}, "r2SCAN": {"vacuum_step_hafnia_less_silica_eV": -1.428, "slab_gap_eV": 2.359, "highest_filled_state_shares": {"Si": 0.0, "O": 0.94, "Hf": 0.05, "Ge": 0.0, "Mo": 0.01}, "lowest_empty_state_shares": {"Si": 0.01, "O": 0.37, "Hf": 0.02, "Ge": 0.0, "Mo": 0.6}, "threshold_shift_V": -0.714, "largest_force_left_eV_per_angstrom": 0.298, "dopants": {"Ge": {"effective_coordination_number": 3.99, "oxygen_bond_angstrom": 1.749, "share_of_its_oxygens_on_Si": 0.38, "share_of_its_oxygens_on_Hf": 0.25}, "Mo": {"effective_coordination_number": 4.25, "oxygen_bond_angstrom": 1.811, "share_of_its_oxygens_on_Si": 0.32, "share_of_its_oxygens_on_Hf": 0.36}}, "Si_O_Si_bridges": 41, "oxygens_on_one_Si": 14, "O_O_bonds": 0}, "structure_from_the_learned_potentials": {"cell_angstrom": [10.5, 10.5, 31.0], "elements": "Si Si O O O Si O Si Si O O Si O O Si O O O O O O Si O O Si Si Si Si O O O Si O O O O Si O Si O O O O O Si O O O Si O O Si O Si O O Si O O O Si O Si O O O O O Si O Si O Hf O Hf O O O O O O O O O Hf Hf Hf Hf O O O O O O O Hf Hf Hf O O O O O Hf Hf O O O O Hf O Hf O O O Hf O Hf Hf O Hf O O Hf O O O O Hf Hf Hf O Hf O O O O O Hf O Hf O O O O Ge O O O O O Mo O Mo O Mo Ge O Mo O O O O O O Mo O Mo O O O O O O", "tags": "110100111011100001001011010000100110001000000011011111000101111100111011111111111121212121222112112221222221222212122122121212212121112121111222111111111111111111111111111111", "positions_angstrom": [[7.534, 5.433, 13.145], [5.753, 7.542, 9.808], [6.332, 1.3, 5.489], [3.604, 2.642, 11.23], [5.314, 8.679, 8.697], [4.929, 1.329, 6.343], [5.245, 0.867, 12.353], [7.968, 3.604, 10.812], [1.053, 0.335, 12.489], [9.841, 3.925, 7.216], [6.748, 2.578, 11.105], [10.296, 9.759, 17.601], [1.202, 3.383, 11.805], [1.359, 10.039, 5.736], [8.41, 9.022, 7.683], [3.289, 8.158, 5.916], [5.456, 6.79, 6.713], [7.854, 4.991, 11.622], [3.045, 9.826, 7.929], [9.927, 9.384, 7.254], [4.509, 6.652, 10.312], [8.284, 3.799, 7.678], [0.529, 0.924, 11.061], [0.376, 6.843, 13.563], [10.483, 0.13, 6.381], [7.942, 8.958, 16.067], [7.74, 1.018, 6.264], [6.879, 6.454, 7.407], [4.402, 2.863, 6.423], [0.426, 1.409, 7.251], [0.527, 9.359, 12.878], [3.821, 6.833, 6.695], [3.861, 0.31, 5.653], [7.292, 2.412, 16.029], [7.986, 4.252, 14.178], [8.003, 7.577, 7.078], [0.567, 2.962, 7.643], [3.082, 6.84, 8.174], [0.278, 2.512, 10.792], [7.867, 2.301, 7.25], [8.279, 9.181, 9.276], [9.19, 0.723, 5.51], [6.716, 6.516, 9.026], [3.444, 5.372, 6.069], [4.472, 10.071, 8.702], [1.948, 3.514, 7.068], [7.442, 1.712, 13.509], [4.106, 0.15, 10.17], [2.856, 9.693, 6.299], [6.916, 7.697, 15.932], [9.281, 2.804, 11.261], [3.491, 5.794, 9.376], [6.515, 8.27, 11.019], [7.108, 2.935, 14.516], [8.104, 3.951, 9.27], [0.556, 2.949, 9.261], [3.469, 4.04, 7.018], [5.641, 8.828, 17.979], [7.447, 10.14, 7.045], [2.187, 0.505, 15.65], [6.781, 1.284, 12.098], [2.67, 0.413, 12.397], [2.69, 3.952, 11.597], [5.935, 5.606, 13.264], [3.98, 4.497, 8.524], [5.157, 0.792, 7.877], [2.514, 5.107, 10.461], [7.658, 0.076, 11.472], [3.877, 1.04, 11.514], [7.414, 4.981, 6.982], [7.904, 9.113, 10.838], [9.051, 8.901, 14.863], [7.459, 6.022, 21.414], [7.622, 7.478, 19.963], [5.854, 8.715, 20.013], [3.76, 2.48, 19.577], [9.429, 0.1, 21.506], [4.489, 10.08, 20.578], [7.365, 4.316, 20.038], [3.018, 4.79, 18.55], [7.286, 10.12, 20.425], [9.337, 5.423, 21.588], [2.398, 9.505, 25.502], [5.63, 5.19, 21.54], [2.396, 2.82, 23.977], [2.177, 3.742, 20.136], [5.896, 8.069, 23.982], [9.006, 9.023, 20.294], [4.146, 6.666, 23.496], [5.933, 2.105, 21.678], [9.398, 9.501, 25.507], [7.646, 9.188, 23.689], [2.396, 1.444, 25.449], [2.366, 7.832, 21.873], [5.771, 3.809, 17.865], [4.148, 0.155, 25.074], [3.814, 3.022, 17.49], [10.304, 2.626, 17.942], [2.397, 6.695, 25.452], [0.647, 9.188, 23.686], [0.65, 6.667, 23.495], [5.239, 6.252, 17.582], [0.646, 3.938, 23.684], [5.897, 2.821, 23.977], [7.648, 0.154, 25.075], [2.394, 4.253, 25.503], [7.645, 6.668, 23.496], [2.418, 5.245, 21.476], [4.146, 1.417, 23.493], [7.647, 5.404, 25.075], [0.649, 1.416, 23.491], [9.397, 2.82, 23.976], [9.716, 7.956, 21.759], [5.898, 4.249, 25.506], [2.147, 0.1, 21.255], [4.146, 5.404, 25.077], [7.648, 1.416, 23.492], [2.572, 9.023, 20.097], [0.648, 5.404, 25.074], [9.397, 6.691, 25.449], [0.537, 1.277, 21.443], [4.147, 3.939, 23.688], [8.728, 4.014, 17.654], [9.397, 8.07, 23.981], [2.381, 2.576, 21.859], [4.15, 9.191, 23.685], [9.397, 1.44, 25.445], [2.8, 9.956, 18.356], [2.398, 8.071, 23.979], [4.073, 1.376, 21.28], [0.648, 0.155, 25.073], [1.187, 7.423, 19.565], [4.108, 6.396, 21.509], [8.72, 2.143, 19.406], [5.896, 9.498, 25.511], [8.279, 6.815, 13.482], [9.398, 4.251, 25.504], [0.816, 2.283, 19.723], [7.859, 1.5, 21.236], [0.881, 8.935, 16.734], [0.56, 6.333, 21.347], [5.898, 1.439, 25.444], [7.648, 3.939, 23.687], [5.894, 6.69, 25.452], [3.85, 4.332, 15.876], [2.537, 9.626, 16.68], [10.154, 0.802, 17.162], [0.656, 5.782, 16.942], [0.408, 1.227, 13.698], [7.001, 10.258, 15.958], [4.475, 6.586, 14.992], [1.176, 2.003, 15.218], [6.638, 1.484, 18.449], [5.163, 7.651, 16.662], [5.865, 7.767, 21.859], [1.732, 6.167, 18.175], [6.306, 1.121, 16.772], [5.539, 3.36, 14.293], [4.477, 4.945, 14.309], [1.828, 2.648, 17.286], [2.269, 3.001, 14.436], [9.424, 2.589, 21.924], [3.301, 4.767, 12.904], [0.05, 9.721, 19.214], [9.103, 8.319, 11.57], [9.733, 8.032, 13.331], [3.922, 8.924, 15.896], [7.351, 3.374, 18.57], [10.336, 3.002, 15.83], [8.82, 9.005, 17.467], [4.619, 1.437, 16.588], [0.675, 4.992, 19.587], [4.091, 7.589, 19.894], [2.932, 7.212, 17.445]]}, "structure_after_r2SCAN": {"cell_angstrom": [10.5, 10.5, 31.0], "elements": "Si Si O O O Si O Si Si O O Si O O Si O O O O O O Si O O Si Si Si Si O O O Si O O O O Si O Si O O O O O Si O O O Si O O Si O Si O O Si O O O Si O Si O O O O O Si O Si O Hf O Hf O O O O O O O O O Hf Hf Hf Hf O O O O O O O Hf Hf Hf O O O O O Hf Hf O O O O Hf O Hf O O O Hf O Hf Hf O Hf O O Hf O O O O Hf Hf Hf O Hf O O O O O Hf O Hf O O O O Ge O O O O O Mo O Mo O Mo Ge O Mo O O O O O O Mo O Mo O O O O O O", "tags": "110100111011100001001011010000100110001000000011011111000101111100111011111111111121212121222112112221222221222212122122121212212121112121111222111111111111111111111111111111", "positions_angstrom": [[7.533, 5.365, 13.195], [5.761, 7.544, 9.808], [6.332, 1.3, 5.489], [3.734, 2.641, 11.224], [5.314, 8.679, 8.697], [4.929, 1.329, 6.343], [5.339, 0.786, 12.324], [7.94, 3.599, 10.812], [1.112, 0.384, 12.532], [9.841, 3.925, 7.216], [6.927, 2.355, 11.002], [10.391, 9.423, 17.691], [1.342, 3.38, 11.857], [1.359, 10.039, 5.736], [8.41, 9.022, 7.683], [3.289, 8.158, 5.916], [5.456, 6.79, 6.713], [7.452, 4.892, 11.643], [3.045, 9.826, 7.929], [9.927, 9.384, 7.254], [4.517, 6.662, 10.309], [8.284, 3.799, 7.678], [0.449, 1.048, 11.201], [0.558, 6.869, 13.488], [10.483, 0.13, 6.381], [8.005, 8.9, 15.884], [7.74, 1.018, 6.264], [6.879, 6.454, 7.407], [4.402, 2.863, 6.423], [0.426, 1.409, 7.251], [0.525, 9.412, 12.817], [3.821, 6.833, 6.695], [3.861, 0.31, 5.653], [7.334, 2.446, 15.968], [8.109, 4.146, 14.103], [8.003, 7.577, 7.078], [0.567, 2.962, 7.643], [3.082, 6.84, 8.174], [0.317, 2.636, 10.841], [7.867, 2.301, 7.25], [8.279, 9.181, 9.276], [9.19, 0.723, 5.51], [6.716, 6.516, 9.026], [3.444, 5.372, 6.069], [4.472, 10.071, 8.702], [1.948, 3.514, 7.068], [7.576, 1.612, 13.475], [4.13, 0.141, 10.165], [2.856, 9.693, 6.299], [6.936, 7.658, 15.892], [9.383, 3.14, 11.337], [3.504, 5.797, 9.381], [6.568, 8.203, 11.03], [7.18, 2.856, 14.432], [8.104, 3.951, 9.27], [0.556, 2.949, 9.261], [3.469, 4.04, 7.018], [6.0, 8.444, 18.339], [7.447, 10.14, 7.045], [2.482, 0.429, 16.008], [6.894, 1.151, 12.092], [2.724, 0.435, 12.356], [2.829, 3.95, 11.641], [6.039, 5.717, 13.716], [3.98, 4.497, 8.524], [5.157, 0.792, 7.877], [2.578, 5.095, 10.5], [7.79, -0.089, 11.574], [3.967, 1.038, 11.508], [7.414, 4.981, 6.982], [7.976, 9.001, 10.834], [9.008, 8.869, 14.601], [7.999, 5.708, 21.866], [8.081, 7.184, 20.408], [6.342, 8.398, 20.413], [4.202, 2.223, 20.02], [10.012, -0.184, 21.85], [4.974, 9.822, 20.878], [7.896, 4.208, 20.388], [3.477, 4.606, 19.0], [7.735, 9.826, 20.912], [9.877, 5.112, 22.082], [2.914, 9.201, 25.979], [6.172, 4.896, 22.086], [2.912, 2.517, 24.454], [2.647, 3.472, 20.551], [6.411, 7.766, 24.459], [9.439, 8.696, 20.812], [4.662, 6.362, 23.973], [6.422, 1.785, 22.096], [9.913, 9.197, 25.984], [8.161, 8.884, 24.166], [2.911, 1.141, 25.926], [2.92, 7.565, 22.339], [6.177, 3.477, 18.421], [4.664, -0.148, 25.551], [4.226, 2.942, 17.8], [10.773, 2.332, 18.335], [2.912, 6.391, 25.929], [1.162, 8.884, 24.163], [1.165, 6.364, 23.972], [5.569, 5.925, 17.544], [1.162, 3.634, 24.161], [6.412, 2.518, 24.454], [8.163, -0.15, 25.552], [2.91, 3.949, 25.98], [8.16, 6.364, 23.973], [2.945, 4.952, 21.917], [4.661, 1.113, 23.97], [8.162, 5.101, 25.552], [1.164, 1.112, 23.968], [9.912, 2.517, 24.453], [10.2, 7.639, 22.272], [6.413, 3.946, 25.983], [2.621, -0.182, 21.627], [4.662, 5.101, 25.554], [8.163, 1.113, 23.969], [3.13, 8.73, 20.524], [1.163, 5.1, 25.551], [9.913, 6.388, 25.926], [1.058, 1.053, 21.921], [4.662, 3.635, 24.166], [9.134, 3.622, 17.978], [9.912, 7.767, 24.458], [2.868, 2.304, 22.303], [4.665, 8.887, 24.162], [9.912, 1.137, 25.922], [2.928, 9.691, 18.765], [2.913, 7.767, 24.456], [4.549, 1.11, 21.668], [1.163, -0.148, 25.55], [1.662, 7.22, 20.09], [4.644, 6.096, 21.988], [9.034, 1.911, 19.983], [6.412, 9.195, 25.988], [8.456, 6.663, 13.339], [9.913, 3.947, 25.981], [1.209, 2.055, 20.173], [8.355, 1.161, 21.759], [1.123, 8.778, 16.852], [1.076, 6.058, 21.837], [6.413, 1.135, 25.921], [8.163, 3.635, 24.164], [6.409, 6.386, 25.929], [4.42, 4.029, 16.132], [2.736, 9.498, 17.049], [10.462, 0.551, 17.634], [1.099, 5.614, 17.438], [0.727, 1.202, 13.906], [7.097, 10.22, 15.882], [4.287, 6.368, 15.246], [1.54, 1.892, 15.422], [7.419, 1.204, 18.405], [5.379, 7.486, 16.941], [6.34, 7.516, 22.306], [2.175, 5.98, 18.672], [6.649, 1.089, 16.851], [5.65, 3.281, 14.061], [4.551, 4.82, 14.476], [2.219, 2.53, 17.727], [2.621, 3.004, 14.746], [9.926, 2.279, 22.417], [3.454, 4.706, 12.951], [-0.011, 9.047, 19.25], [9.234, 8.164, 11.411], [9.838, 7.961, 13.186], [4.132, 8.801, 16.286], [7.814, 3.084, 19.016], [10.732, 2.765, 16.195], [8.965, 8.839, 17.179], [4.941, 1.26, 17.059], [1.164, 4.789, 20.051], [4.621, 7.257, 20.33], [3.361, 7.062, 17.943]]}, "run_times": ["melt and quench of 2 cells with the learned potential PET-MAD, 64 runs (174 atoms): 3,781 to 7,024 s each on 4 vCPUs (AMD EPYC, Intel Xeon).", "r²SCAN relaxation, 128 runs (174 atoms): 132 to 1,080 s each on 16 vCPUs (AMD EPYC, Intel Xeon).", "HSE06 single point, 3 runs (174 atoms): 662 to 1,084 s each on 16 vCPUs (AMD EPYC, Intel Xeon)."]}